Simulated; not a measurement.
{"film": "CoSi", "face": "CoSi(100)", "precursor": "Co(CH2CHCH2)(CO)3", "co_reactants": ["SiH3Cl"], "about": "A calculated cycle of thermal atomic layer deposition (ALD), in growth on one face of the film itself, so it says nothing of nucleation on another material. Its values are calculated, and use a measurement only where they say so. The precursor and the process may never have been tried, and volatility wasn't calculated. * marks an adsorbed species, (g) a gas and (s) a solid. Formulas show which atoms are joined, and no multiple bonds.", "caveat": "In rev-vdW-DF2's tests of this slab with Cl, CO and an adatom, a finer k-mesh than the energies' moved an energy of adsorption by up to 0.008 eV (0.5%), a wider cell (where the site was the same) by 0.005 eV (0.3%), and more held layers by 0.01 eV (0.7%), where the percentages are of those energies' mean size. The clean slab has no moment in rev-vdW-DF2, but r²SCAN+rVV10 has a magnetic state that is 20 meV an atom lower, which isn't used.", "series": ["Thermal ALD on CoSi(100) with SiH3Cl, in which the metal's precursor changes", "Thermal ALD on CoSi(100) from Co(CH2CHCH2)(CO)3, in which the co-reactant changes", "Thermal ALD from Co(CH2CHCH2)(CO)3 and SiH3Cl, in which the film or its face changes"], "conditions": "Co(CH2CHCH2)(CO)3 at 10 Pa for 2 s, then SiH3Cl at 100 Pa for 10 s, each followed by 5 s in vacuum.", "method": {"slab": "The slab was cut from the crystal at rev-vdW-DF2's lattice (a = 4.419 Å), and is 7.5 Å thick, with its lowest 50% of atoms held and Co and Si outermost. In rev-vdW-DF2 it had the lowest surface energy, by only 1 to 3%, of 29 endings of 6 low-index faces that aren't polar, each in its smallest cell, at chemical potentials midway between those of the film's equilibria with its two neighbouring solids.", "dft": "Plane-wave PAW DFT in our DFT code. Each adsorbed fragment and each step was calculated alone on a slab about 11 to 14 Å wide. Learned potentials proposed poses and paths, and rev-vdW-DF2 gave the structures and the adsorbates' harmonic vibrations. r²SCAN+rVV10, optB88-vdW and RPBE are single points on those. optB88-vdW is close kin to rev-vdW-DF2, so their agreement shows little. RPBE has no dispersion, and can leave a molecule unbound on those structures, which acts as a false barrier to its landing, so its kinetics means little for bulky precursors. r²SCAN+rVV10 would make this slab a magnet, so for states with a moment it ran without spin, and rev-vdW-DF2's change with spin was added. ", "network": "The steps were listed by rule: the loss of each ligand, the scissions of small fragments, chosen transfers of H and of ligands, and the ways to volatile products. A step outside that list may be faster. A metal complex or silane that any of our cycles doses is taken only in the pose in which it lands, even where a step makes it on the face. Some have a form that is lower by 0.2 to about 2 eV, so such a step can be far too slow. A larger ligand breaks down only by the one or two routes that a rough search with the learned potential PET-MAD found easiest, and takes H in one order. That choice matters: for one Ru precursor, adding other cycles' carbon fragments cut the growth 7 to 600 times, and the precursor's own deposition thousands of times.", "rates": "Harmonic transition-state theory, on the adsorbates' own modes less a saddle's lowest, with those under 50 cm⁻¹ raised to that, and ideal gases with their full entropy. There's no tunnelling, and equivalent paths count once. Diffusion and a molecule's landing in its adsorbed state are assumed to have no barrier. An atom joins or leaves a solid, with no barrier, as a bare adatom. On a flat face a lone one usually lies well above the solid, so the last ligand may leave more easily at a real step or island. A metal atom can also do so with one of the face's O, as at a kink, and in a further run with one halogen. Either can give etching, which may or may not be real. Where DFT's layers of a compound film's own elements, or of Al or Zn, gather into islands, atoms also pass straight between those and the solids, which can speed etching as well as growth, though a step's values are a lone adatom's. Other atoms first have to leave theirs.", "simulation": "Our own mean-field rate equations, with 15 sites a nm² and nothing fitted to measurements, ran from the clean face for up to 100 cycles. Residues can go on building up for thousands, so even a growth that isn't marked as still changing may later fall, or stop. By-products never return, one with a metal, Si or B but no C or H leaves no faster than its vapour pressure in that functional allows (where it isn't also a reactant, and the calculated solids and 100 Pa of O2 can make it up; RPBE's is often many powers of ten above the others', and can give false etching), and the face keeps its structure. In a cycle, residues stay on top and block the face, and a solid that their chemical potentials favour is only noted. The precursor was also run by itself, on the steps that all its cycles on this face share, and once more with its metal's carbides, nitrides, oxides and phosphides free to grow and one atomic layer of the film within reach. Any carbon of its own can also become graphite, with no barrier, in a third such run, and in no other. In those three its own O, and its N except on a nitride, are crowded as its other fragments are. No other solid has a surface of its own, so the model can miss the growth of an oxide that ends a real window. The cycles ended sooner only where they repeated exactly, or were very slow to integrate. Any others are marked as still changing if their deposit varied by over 5% plus 0.005 atoms a nm² in the last 30, unless they swing. A swing's mean can depend on the time steps. The metal and each calculated compound of the film's two elements can grow, with no barrier to nucleation or to mixing, though a bare metal atom reaches a compound only through its pure solid, and one atomic layer of the earlier film can react in each cycle, or in the whole of a reactant's run by itself. Many windows rest on that depth. Si or B that nothing takes up stays adsorbed, so its dose limits itself by assumption. Bare foreign adatoms that are under 1e-20 a site name no solid, unless the face also holds islands of them, or bare carbon chains.", "crowding": "A fragment's binding weakens as in DFT's layers of it, or of one with the same two or more atoms other than H, and steeply beyond the densest, which a small cell can make too sharp for a large ligand. Any other, and NH3, is raised by the layer's spreading pressure times its van der Waals footprint, and if it's volatile by at most its binding. Any attraction in DFT's layers is left out, unless single atoms gather into islands. A gas with a calculated vapour pressure counts as volatile above 1e-4 Pa, a sharp switch that can itself start or stop the growth. Only this cycle's own layers lend their curves, so another cycle on this face may crowd the same fragment differently. A molecule that may lie on top of the layer takes almost no room, so one that evaporates slowly can pile up past a layer. A metal complex's saddle is raised as its reactants are, and any other by the mean of its two sides. There are no hydrogen bonds between unlike species, so NH3 and H2O are hindered too much. In 5678 of our rev-vdW-DF2 calculations of a fragment or a saddle in a layer of another, made after this rule was chosen, the mean rise was 0.52 eV, and 0.80 eV by this rule, whose mean error was 0.50 eV (77% of the rises' mean size). 40% of those layers were of O, CO, Cl or F, and 75% on pure metals. A full layer can jam, since a step's products need their whole size in it, which can give a false lack of growth. Growth can be very sensitive to those sizes: making one residue 7% smaller cut one cycle's a hundredfold, and giving fragments that differ only in H their own sizes, in place of one, moved some onsets by over 200 K, in several functionals alike. The model also assumes that H crowds only H, that bare metal atoms crowd only each other, that a co-reactant's own O, N, halogen, Si, B, Al or Zn species crowd only each other (but for O beside a halide or oxide precursor), and that all the rest crowd each other. In DFT's layers those groups do crowd each other. The assumption stands in for a real layer's defects and for reactions on top of it, so the groups' amounts can add up to more than a real face holds. One further run has a single group. Where a layer was calculated in two cells, and its lone fragment binds more strongly in the wider one than in the narrower, that gain is left out, as is any smaller repulsion."}, "checks_against_measurements": ["This model missed our pass mark against published processes (70% of each outcome right, and temperatures within 50 K, better than guessing their median and 75% in order). So did an earlier version, whose cases guided its changes. It ran at its own doses, on flat faces, and is fitted to no case, but wasn't built blind to any. Growth counted, self-limited or not, at any temperature that the paper tried, unless one foreign solid stayed favoured. The figures are rev-vdW-DF2's. Its new cases are too few for a pass. Of 6 processes that grew the metal, it grew it in 3, but all of those are just old cases with one more dose. In 6 that grew an oxide or a nitride, it grew no metal, but nothing else either. For 7 precursors, its temperatures of decomposition were a mean 219 K from the published ones (42% of the absolute temperature; +162 K with its sign), or 120 K (23%; +40 K) if their carbon can become graphite, against 85 K for guessing their median. Many of the published ones are only upper bounds, and one is disputed. On the old cases, which are no test of the changes, it grew the metal in 19 of the 24 that did (RPBE in 4, and rev-vdW-DF2 in 2 if every adsorbate crowds every other), and wrongly in 3 of the 11 that didn't. It was off by 78 K (16%; +58 K) in 18 lowest reported temperatures of growth, against 47 K for guessing, and by 267 K (50%; +255 K) in 8 of decomposition, or 126 K (24%; +37 K) with graphite, against 86 K. Temperatures outside 50 to 650 °C count as those ends, and without graphite 9 of the 15 precursors didn't decompose below 650 °C. Most of the processes that grew the metal burn the ligands of Ru, Rh or Ir, and none confirms the model's growth from a chloride, or of a silicide or an aluminide.", "Against the tabulated enthalpies of 26 whole reactions of 12 precursors (halides, carbonyls and RuO₄), for each molecule of precursor, the mean absolute error was 1.57 eV (47% of the mean size) in rev-vdW-DF2, 1.59 (47%) in r²SCAN+rVV10, 1.94 (57%) in optB88-vdW and 1.76 (52%) in RPBE. Every one was too far uphill in every method, so the methods' spread doesn't show this error. VASP repeated three of them in all but RPBE, and was a further 0.05 to 0.36 eV uphill (2% to 13% of the error). In rev-vdW-DF2, 93 differences between them of over 0.3 eV (5.1 on average) were 15% off, and 95% had the right sign. So rev-vdW-DF2 missed our pass mark (0.5 eV and 15%). For 3 that burn two precursors' ligands, the mean absolute error was 5.53 eV (8.9% of the mean size) in rev-vdW-DF2, 4.46 (7.1%) in r²SCAN+rVV10, 5.67 (9.1%) in optB88-vdW and 4.88 (7.8%) in RPBE. So rev-vdW-DF2 missed our pass mark (the same).", "Against 15 barriers of small molecules on Ru, Rh, Ir and NiAl, derived from measurements (three are those of functionals that match molecular beams, one of them RPBE), the mean absolute error was 0.41 eV (46% of the mean size) in rev-vdW-DF2, 0.50 (55%) in r²SCAN+rVV10, 0.35 (39%) in optB88-vdW and 0.16 (18%) in RPBE. On average rev-vdW-DF2 put the 7 from the gas 0.56 eV (77%) too low, the 5 splittings on the surface 0.29 eV (31%) too low and the 3 recombinations 0.28 eV (22%) too high. In rev-vdW-DF2, 29 differences between them of over 0.2 eV (0.87 on average) were 58% off, and 86% had the right sign. So rev-vdW-DF2 missed our pass mark (0.2 eV and 25%, with differences under 50% off and 85% right in sign). RPBE met it. Trends between faces are barely tested. No measured case had a halogen, a precursor or a large ligand, or was on Mo or a silicide.", "Against 9 binding energies of H, O and small molecules on Ru, Rh and Ir, derived from measurements, the mean absolute error was 0.33 eV (29% of the mean size) in rev-vdW-DF2, 0.49 (43%) in r²SCAN+rVV10, 0.33 (29%) in optB88-vdW and 0.29 (25%) in RPBE. In rev-vdW-DF2, all of them were too strong. RPBE's error is mostly that of NH₃ and two alkanes, which it binds too weakly or not at all. In rev-vdW-DF2, 7 differences between them of over 0.2 eV (0.61 on average) were 25% off, and 100% had the right sign. So rev-vdW-DF2 missed our pass mark (0.2 eV and 25%, with differences under 50% off and 85% right in sign). Trends between faces are barely tested. No measured case had a halogen, a precursor or a large ligand, or was on Mo or a compound."], "this_network": {"fragments": 75, "steps": {"with a saddle": 109, "with no saddle on their lowest proposed path": 5, "with an estimated top": 1, "dropped, since a fragment of theirs falls apart by itself": 1}, "layers": 17}, "how_steps_are_given": "All are for the bare face, and count from reactants that lie apart, so crowding changes them. A rate is the constant times each reactant's coverage, and a landing's is for one site at its dose's pressure. The bonds and the prefactor are rev-vdW-DF2's, and the prefactor goes with the electronic barrier at 300 °C. The lists of fastest steps rank only scissions, chosen transfers and desorption, and not additions or most other reverse steps, which may be faster.", "cycle": {"simulation": "rev-vdW-DF2's at 250 °C", "outcome": "growth, off the film's composition, with solid C favoured; the deposit rises steeply with a longer dose of Co(CH2CHCH2)(CO)3, to several layers", "its last cycle's balance for each Co atom, to two figures, without traces but with side reactions, which an endless supply of gas can make huge": "Co(CH2CHCH2)(CO)3(g) + 3.4 SiH3Cl(g) → CoSi2(s) + 1.4 SiCl2(g) + 0.048 C2H4(g) + 1.4 C2H2(g) + 3 CO(g) + 5.8 H2(g) + 0.59 HCl(g)", "route": "One closed route along that cycle's net flows, for one unit of CoSi2. Others run beside it, so its net reaction needn't be the balance.", "net": {"reaction": "Co(CH2CHCH2)(CO)3(g) + 4 SiH3Cl(g) → CoSi2(s) + 2 SiCl2(g) + 3/2 C2H2(g) + 3 CO(g) + 7 H2(g)", "electronic energy, and free energy at 200, 300 and 400 °C with each gas at 1 bar, in eV": {"rev-vdW-DF2": [6.79, 0.83, -0.25, -1.33], "r²SCAN+rVV10": [7.86, 1.9, 0.82, -0.27], "optB88-vdW": [6.98, 1.02, -0.06, -1.15], "RPBE": [6.65, 0.69, -0.39, -1.48]}, "agreement": "The functionals disagree on the sign at 300 °C, where they differ by up to 1.21 eV, or 318% of its mean size.", "by_other_methods": {"about": "Enthalpy at 298 K, partly from measurement. The gases and the solid's free atoms are in each method, in Gaussians, with rev-vdW-DF2's vibrations. The atoms condense by their elements' measured enthalpies of sublimation (CRC Handbook, 2000), and a compound forms from its elements in rev-vdW-DF2. It has no spin–orbit coupling, whose lowering of a heavy atom would put deposition further downhill. No rate or simulation uses it. Against the tabulated enthalpies of 12 reductions of gaseous halides and oxides by H₂, the mean absolute error was 0.46 eV (20% of the mean size) in ωB97M-V, 0.55 (23%) in ωB97M(2) and 0.35 (15%) in CCSD(T). So ωB97M-V missed our pass mark (0.5 eV and 15%). On the 26 reactions by which the slabs' methods were checked, the mean absolute error was 0.72 eV (21% of the mean size) in ωB97M-V, 0.85 (25%) in ωB97M(2) and 0.32 (9.4%) in CCSD(T). On the 3 that burn ligands, the mean absolute error was 1.68 eV (2.7% of the mean size) in ωB97M-V, 1.68 (2.7%) in ωB97M(2) and 0.32 (2.1%) in CCSD(T) (on the 1 that gave a value). No scored case had Rh or Ir. The double hybrid ωB97M(2) can break down on Ni and Co complexes: it gives 4.0 eV for Ni(CO)4 → Ni + 4 CO, over twice CCSD(T)'s 1.9. No scored case had Co.", "enthalpy_at_25_°C_eV": {"ωB97M-V": 4.14, "ωB97M(2)": 7.93}}}, "doses": [{"dose": "Co(CH2CHCH2)(CO)3", "sum": "Co(CH2CHCH2)(CO)3(g) + 4 SiCl* → CoSi2(s) + 2 SiCl2(g) + 3/2 C2H2(g) + 3 CO(g) + H2(g)", "steps": [{"step": "Co(CH2CHCH2)(CO)3(g) → Co(CH2CHCH2)(CO)3*", "rev-vdW-DF2": [-2.01, 0.0, 3.8, 3.7, 3.7], "r²SCAN+rVV10": [-2.34, 0.0, 3.8, 3.7, 3.7], "optB88-vdW": [-1.94, 0.0, 3.8, 3.7, 3.7], "RPBE": [-0.17, 0.0, -1.5, -1.6, -1.7]}, {"step": "Co(CH2CHCH2)(CO)3* → Co(CH2CHCH2)(CO)2* + CO*", "rev-vdW-DF2": [-1.94, 0.36, 9.9, 10.6, 11.1], "r²SCAN+rVV10": [-1.96, 0.41, 9.3, 10.1, 10.7], "optB88-vdW": [-1.92, 0.27, 10.8, 11.4, 11.7], "RPBE": [-2.08, 0.05, 13.0, 13.1, 13.1], "bonds_at_the_saddle": "Co–C 3.15 Å", "log10_prefactor": 13.7}, {"step": "Co(CH2CHCH2)(CO)2* → Co(CH2CHCH2)(CO)* + CO*", "rev-vdW-DF2": [-0.62, 0.22, 10.4, 10.9, 11.2], "r²SCAN+rVV10": [-0.71, 0.22, 10.4, 10.9, 11.2], "optB88-vdW": [-0.57, 0.22, 10.5, 10.9, 11.2], "RPBE": [-0.75, 0.13, 11.5, 11.7, 11.9], "bonds_at_the_saddle": "Co–C 2.35 Å", "log10_prefactor": 12.9}, {"step": "Co(CH2CHCH2)(CO)* → Co(CH2CHCH2)* + CO*", "rev-vdW-DF2": [-0.12, 0.35, 9.4, 10.2, 10.7], "r²SCAN+rVV10": [-0.2, 0.32, 9.8, 10.5, 11.0], "optB88-vdW": [-0.16, 0.28, 10.1, 10.8, 11.2], "RPBE": [-0.27, 0.23, 10.7, 11.2, 11.6], "bonds_at_the_saddle": "Co–C 2.37 Å", "log10_prefactor": 13.3}, {"step": "Co(CH2CHCH2)* → Co(CH2CHCH)* + H*", "rev-vdW-DF2": [0.5, 0.69, 6.3, 7.4, 8.2], "r²SCAN+rVV10": [0.53, 0.72, 6.0, 7.2, 8.0], "optB88-vdW": [0.52, 0.75, 5.7, 6.9, 7.8], "RPBE": [0.56, 0.73, 5.9, 7.1, 7.9], "bonds_at_the_saddle": "C–H 1.78 Å", "log10_prefactor": 13.5}, {"step": "Co(CH2CHCH)* → Co* + CH2CHCH*", "rev-vdW-DF2": [0.58, 1.41, -1.7, 0.8, 2.5], "r²SCAN+rVV10": [0.68, 1.61, -3.9, -1.0, 1.0], "optB88-vdW": [0.57, 1.4, -1.7, 0.8, 2.6], "RPBE": [0.54, 1.4, -1.7, 0.8, 2.6], "bonds_at_the_saddle": "Co–C 2.48 Å", "log10_prefactor": 13.1}, {"step": "CH2CHCH* → CH2CHC* + H*", "rev-vdW-DF2": [0.43, 0.91, 4.9, 6.4, 7.4], "r²SCAN+rVV10": [0.45, 0.98, 4.2, 5.8, 6.9], "optB88-vdW": [0.46, 0.96, 4.4, 5.9, 7.1], "RPBE": [0.59, 1.1, 2.9, 4.7, 6.0], "bonds_at_the_saddle": "C–H 1.56 Å", "log10_prefactor": 14.4}, {"step": "CH2CHC* → CHC* + CH2*", "rev-vdW-DF2": [0.9, 1.49, -2.0, 0.6, 2.5], "r²SCAN+rVV10": [0.89, 1.48, -1.9, 0.7, 2.5], "optB88-vdW": [0.83, 1.53, -2.4, 0.3, 2.2], "RPBE": [0.67, 1.53, -2.4, 0.3, 2.2], "bonds_at_the_saddle": "C–C 2.14 Å", "log10_prefactor": 13.7}, {"step": "SiCl* → Cl* + Si*", "times": "2", "rev-vdW-DF2": [0.03, 0.09, 11.6, 11.8, 11.9], "r²SCAN+rVV10": [-0.03, 0.1, 11.5, 11.7, 11.8], "optB88-vdW": [0.04, 0.09, 11.7, 11.8, 11.9], "RPBE": [-0.03, 0.09, 11.7, 11.8, 11.9], "bonds_at_the_saddle": "Si–Cl 3.07 Å", "log10_prefactor": 12.6}, {"step": "SiCl* + Cl* → SiCl2*", "times": "2", "rev-vdW-DF2": [0.06, 0.29, 9.2, 9.8, 10.2], "r²SCAN+rVV10": [-0.01, 0.22, 10.1, 10.5, 10.8], "optB88-vdW": [0.06, 0.28, 9.3, 9.9, 10.2], "RPBE": [0.01, 0.2, 10.2, 10.6, 10.9], "bonds_at_the_saddle": "Cl–Si 3.58 Å", "log10_prefactor": 12.4}, {"step": "SiCl2* → SiCl2(g)", "times": "2", "rev-vdW-DF2": [2.42, 2.42, -7.8, -3.5, -0.5], "r²SCAN+rVV10": [2.89, 2.89, -12.8, -7.6, -4.0], "optB88-vdW": [2.29, 2.29, -6.4, -2.4, 0.5], "RPBE": [1.55, 1.55, 1.5, 4.1, 6.0], "log10_prefactor": 17.8}, {"step": "CO* → CO(g)", "times": "3", "rev-vdW-DF2": [2.08, 2.08, -5.6, -1.9, 0.6], "r²SCAN+rVV10": [2.26, 2.26, -7.5, -3.5, -0.7], "optB88-vdW": [2.04, 2.04, -5.2, -1.6, 0.9], "RPBE": [1.72, 1.72, -1.7, 1.3, 3.4], "log10_prefactor": 16.4}, {"step": "CH2* → CH* + H*", "rev-vdW-DF2": [0.2, 0.61, 7.7, 8.6, 9.3], "r²SCAN+rVV10": [0.07, 0.6, 7.8, 8.7, 9.4], "optB88-vdW": [0.24, 0.69, 6.8, 7.9, 8.7], "RPBE": [0.38, 0.79, 5.8, 7.1, 8.0], "bonds_at_the_saddle": "C–H 1.73 Å", "log10_prefactor": 14.0}, {"step": "CHC* + H* → C2H2*", "rev-vdW-DF2": [-0.6, 0.18, 10.6, 10.9, 11.1], "r²SCAN+rVV10": [-0.57, 0.17, 10.8, 11.1, 11.3], "optB88-vdW": [-0.53, 0.3, 9.3, 9.9, 10.3], "RPBE": [-0.45, 0.52, 7.1, 8.0, 8.7], "bonds_at_the_saddle": "C–H 1.78 Å", "log10_prefactor": 12.5}, {"step": "2 CH* → C2H2*", "times": "1/2", "rev-vdW-DF2": [-0.08, 1.26, 0.0, 2.3, 3.9], "r²SCAN+rVV10": [0.16, 1.41, -1.7, 0.9, 2.7], "optB88-vdW": [-0.03, 1.32, -0.7, 1.7, 3.4], "RPBE": [-0.23, 1.24, 0.2, 2.4, 4.0], "bonds_at_the_saddle": "C–C 2.10 Å", "log10_prefactor": 13.3}, {"step": "C2H2* → C2H2(g)", "times": "3/2", "rev-vdW-DF2": [2.07, 2.07, -4.1, -0.4, 2.2], "r²SCAN+rVV10": [2.26, 2.26, -6.2, -2.1, 0.7], "optB88-vdW": [1.93, 1.93, -2.7, 0.8, 3.2], "RPBE": [1.34, 1.34, 3.7, 6.0, 7.7], "log10_prefactor": 17.8}, {"step": "2 H* → H2*", "rev-vdW-DF2": [-0.21, 0.22, 11.6, 12.0, 12.3], "r²SCAN+rVV10": [-0.26, 0.16, 12.2, 12.5, 12.7], "optB88-vdW": [-0.2, 0.26, 11.1, 11.6, 11.9], "RPBE": [-0.21, 0.26, 11.1, 11.6, 11.9], "bonds_at_the_saddle": "H–H 1.97 Å", "log10_prefactor": 13.9}, {"step": "H2* → H2(g)", "rev-vdW-DF2": [0.66, 0.66, 8.5, 9.6, 10.3], "r²SCAN+rVV10": [0.83, 0.83, 6.6, 8.0, 9.0], "optB88-vdW": [0.59, 0.59, 9.2, 10.2, 10.8], "RPBE": [0.44, 0.44, 10.8, 11.5, 11.9], "log10_prefactor": 15.3}, {"step": "Co* → Co(s)", "note": "r²SCAN+rVV10's energy is left out, since the adatom's borrowed change with spin wouldn't cancel against the solid's own. That functional's simulation still uses it.", "reaction_energy_eV": {"rev-vdW-DF2": -1.12, "optB88-vdW": -1.08, "RPBE": -0.96}}, {"step": "1/2 Co(s) + Si* → 1/2 CoSi2(s)", "times": "2", "reaction_energy_eV": {"rev-vdW-DF2": -0.59, "r²SCAN+rVV10": -0.55, "optB88-vdW": -0.58, "RPBE": -0.57}}]}, {"dose": "SiH3Cl", "sum": "4 SiH3Cl(g) → 6 H2(g) + 4 SiCl*", "steps": [{"step": "SiH3Cl(g) → SiH3Cl*", "times": "4", "rev-vdW-DF2": [-1.57, 0.0, 5.0, 5.0, 4.9], "r²SCAN+rVV10": [-1.78, 0.0, 5.0, 5.0, 4.9], "optB88-vdW": [-1.49, 0.0, 5.0, 5.0, 4.9], "RPBE": [-0.74, 0.0, 5.0, 5.0, 4.9]}, {"step": "SiH3Cl* → SiH2Cl* + H*, with no saddle by assumption", "times": "4", "note": "Many starts of SiH3Cl* fell apart as they relaxed on the learned potential PET-MAD, so the simulation lets it split and rejoin with no saddle, beside any path that has one. DFT didn't test that.", "reaction_energy_eV": {"rev-vdW-DF2": -0.18, "r²SCAN+rVV10": -0.25, "optB88-vdW": -0.03, "RPBE": -0.08}}, {"step": "SiH2Cl* → SiHCl* + H*", "times": "4", "rev-vdW-DF2": [0.26, 0.26, 10.8, 11.3, 11.7], "r²SCAN+rVV10": [0.28, 0.28, 10.5, 11.1, 11.5], "optB88-vdW": [0.25, 0.25, 10.8, 11.4, 11.7], "RPBE": [0.22, 0.22, 11.2, 11.6, 12.0], "bonds_at_the_saddle": "Si–H 2.37 Å", "log10_prefactor": 13.6}, {"step": "SiHCl* → SiCl* + H*", "times": "4", "rev-vdW-DF2": [0.07, 0.26, 10.9, 11.3, 11.6], "r²SCAN+rVV10": [0.17, 0.22, 11.2, 11.6, 11.9], "optB88-vdW": [0.08, 0.28, 10.7, 11.2, 11.5], "RPBE": [0.1, 0.15, 12.0, 12.3, 12.5], "bonds_at_the_saddle": "Si–H 2.40 Å", "log10_prefactor": 13.6}, {"step": "2 H* → H2*", "times": "6", "values": "as above"}, {"step": "H2* → H2(g)", "times": "6", "values": "as above"}]}]}, "competing_reactions": {"fastest_steps_of_each_reactant_and_ligand": {"Co(CH2CHCH2)(CO)3*": [{"step": "Co(CH2CHCH2)(CO)3* → Co(CH2CHCH2)(CO)2* + CO*", "values": "as above"}, {"step": "Co(CH2CHCH2)(CO)3* → Co(CH2CHCH)(CO)3* + H*", "rev-vdW-DF2": [-0.29, 0.55, 9.0, 9.9, 10.5], "r²SCAN+rVV10": [-0.31, 0.59, 8.7, 9.6, 10.3], "optB88-vdW": [-0.21, 0.54, 9.1, 10.0, 10.6], "RPBE": [-0.19, 0.28, 11.9, 12.3, 12.5], "bonds_at_the_saddle": "C–H 1.54 Å", "log10_prefactor": 14.8}, {"step": "Co(CH2CHCH2)(CO)3* + H* → Co(CO)3* + CH3CHCH2*", "note": "Its top is the highest of several saddles.", "rev-vdW-DF2": [-1.77, 0.81, 5.2, 6.8, 7.9], "r²SCAN+rVV10": [-1.74, 0.96, 3.7, 5.5, 6.8], "optB88-vdW": [-1.8, 0.76, 5.7, 7.2, 8.2], "RPBE": [-2.16, 0.65, 7.0, 8.2, 9.1], "bonds_at_the_saddle": "Co–C 2.06 Å, C–H 1.73 Å", "log10_prefactor": 13.9}, {"step": "Co(CH2CHCH2)(CO)3* → Co(CH2CHCH2)(CO)3(g)", "rev-vdW-DF2": [2.01, 2.01, -1.3, 2.3, 4.8], "r²SCAN+rVV10": [2.34, 2.34, -4.9, -0.6, 2.3], "optB88-vdW": [1.94, 1.94, -0.7, 2.9, 5.3], "RPBE": [0.17, 0.17, 13.0, 13.1, 13.1], "log10_prefactor": 20.0}], "SiH3Cl*": [{"step": "SiH3Cl* → SiH2Cl* + H*, with no saddle by assumption", "values": "as above"}, {"step": "SiH3Cl* → SiH2Cl* + H*", "rev-vdW-DF2": [-0.18, 0.35, 10.3, 10.8, 11.2], "r²SCAN+rVV10": [-0.25, 0.38, 9.9, 10.5, 11.0], "optB88-vdW": [-0.03, 0.37, 10.0, 10.6, 11.0], "RPBE": [-0.08, 0.35, 10.2, 10.8, 11.2], "bonds_at_the_saddle": "Si–H 2.68 Å", "log10_prefactor": 13.9}, {"step": "SiH3Cl* → SiH3* + Cl*", "rev-vdW-DF2": [-0.06, 0.4, 8.7, 9.4, 9.9], "r²SCAN+rVV10": [-0.15, 0.44, 8.2, 9.1, 9.6], "optB88-vdW": [0.04, 0.38, 8.8, 9.6, 10.0], "RPBE": [-0.04, 0.38, 8.8, 9.6, 10.1], "bonds_at_the_saddle": "Si–Cl 2.86 Å", "log10_prefactor": 12.9}, {"step": "SiH3Cl* → SiH3Cl(g)", "rev-vdW-DF2": [1.57, 1.57, 0.5, 3.3, 5.2], "r²SCAN+rVV10": [1.78, 1.78, -1.8, 1.4, 3.6], "optB88-vdW": [1.49, 1.49, 1.3, 3.9, 5.7], "RPBE": [0.74, 0.74, 9.3, 10.6, 11.4], "log10_prefactor": 17.0}], "CH2CHCH2*": [{"step": "CH2CHCH2* → CH2CHCH* + H*", "rev-vdW-DF2": [0.49, 1.27, 2.0, 4.1, 5.6], "r²SCAN+rVV10": [0.47, 1.38, 0.8, 3.2, 4.8], "optB88-vdW": [0.54, 1.29, 1.8, 4.0, 5.5], "RPBE": [0.59, 1.33, 1.4, 3.6, 5.2], "bonds_at_the_saddle": "C–H 1.84 Å", "log10_prefactor": 15.3}, {"step": "CH2CHCH2* → CH2CH* + CH2*", "rev-vdW-DF2": [0.4, 1.16, 1.6, 3.6, 5.0], "r²SCAN+rVV10": [0.39, 1.17, 1.4, 3.5, 4.9], "optB88-vdW": [0.4, 1.19, 1.2, 3.3, 4.8], "RPBE": [0.43, 1.2, 1.1, 3.2, 4.7], "bonds_at_the_saddle": "C–C 2.31 Å", "log10_prefactor": 13.8}], "CO*": [{"step": "CO* → CO(g)", "values": "as above"}, {"step": "CO* → C* + O*", "rev-vdW-DF2": [1.45, 2.74, -16.5, -11.6, -8.1], "r²SCAN+rVV10": [1.52, 2.84, -17.6, -12.5, -8.9], "optB88-vdW": [1.36, 2.79, -17.1, -12.0, -8.5], "RPBE": [2.04, 3.03, -19.7, -14.2, -10.3], "bonds_at_the_saddle": "C–O 1.86 Å", "log10_prefactor": 12.5}]}, "the_precursor_alone": {"gases_given_off_less_taken_up_per_nm2": {"CO(g)": 29, "H2(g)": 16, "Co(CH2CHCH2)(CO)3(g)": -9.6, "C2H2(g)": 7.1, "C2H4(g)": 0.24, "CH3CHCH2(g)": 0.13}, "left_on_each_nm2": {"C2*": 6.8, "Co*": 0.12}, "one_of_its_routes": "Co(CH2CHCH2)(CO)3(g) → Co(s) + 3/2 C2H2(g) + 3 CO(g) + H2(g)", "steps": [{"step": "Co(CH2CHCH2)(CO)3(g) → Co(CH2CHCH2)(CO)3*", "values": "as above"}, {"step": "Co(CH2CHCH2)(CO)3* → Co(CH2CHCH2)(CO)2* + CO*", "values": "as above"}, {"step": "Co(CH2CHCH2)(CO)2* → Co(CH2CHCH2)(CO)* + CO*", "values": "as above"}, {"step": "Co(CH2CHCH2)(CO)* → Co(CH2CHCH2)* + CO*", "values": "as above"}, {"step": "Co(CH2CHCH2)* → Co(CH2CHCH)* + H*", "values": "as above"}, {"step": "Co(CH2CHCH)* → Co* + CH2CHCH*", "values": "as above"}, {"step": "CH2CHCH* → CH2CHC* + H*", "values": "as above"}, {"step": "CH2CHC* → CHC* + CH2*", "values": "as above"}, {"step": "CO* → CO(g)", "times": "3", "values": "as above"}, {"step": "CH2* → CH* + H*", "values": "as above"}, {"step": "CHC* + H* → C2H2*", "values": "as above"}, {"step": "2 CH* → C2H2*", "times": "1/2", "values": "as above"}, {"step": "C2H2* → C2H2(g)", "times": "3/2", "values": "as above"}, {"step": "2 H* → H2*", "values": "as above"}, {"step": "H2* → H2(g)", "values": "as above"}, {"step": "Co* → Co(s)", "values": "as above"}]}, "by_thermodynamics": {"about": "Each reactant's most favourable overall reaction by itself or with the film, whatever its rate, among the calculated solids and this network's gases, by rev-vdW-DF2's free energy at 300 °C.", "Co(CH2CHCH2)(CO)3": {"reaction": "4 CoSi(s) + Co(CH2CHCH2)(CO)3(g) → 5/2 Co2Si(s) + 3/2 SiO2(s) + 19/4 C(s) + 5/4 CH4(g)", "electronic energy, and free energy at 200, 300 and 400 °C with each gas at 1 bar, in eV": {"rev-vdW-DF2": [-8.73, -8.06, -7.93, -7.79], "r²SCAN+rVV10": [-9.76, -9.09, -8.96, -8.82], "optB88-vdW": [-9.29, -8.63, -8.49, -8.35], "RPBE": [-6.76, -6.1, -5.97, -5.83]}, "agreement": "The functionals agree on the sign at 300 °C, where they differ by up to 2.99 eV, or 38% of its mean size."}, "SiH3Cl": {"reaction": "3/4 CoSi(s) + SiH3Cl(g) → 3/4 CoSi2(s) + 1/4 SiCl4(g) + 3/2 H2(g)", "electronic energy, and free energy at 200, 300 and 400 °C with each gas at 1 bar, in eV": {"rev-vdW-DF2": [-0.33, -0.67, -0.73, -0.79], "r²SCAN+rVV10": [-0.36, -0.69, -0.75, -0.82], "optB88-vdW": [-0.27, -0.6, -0.66, -0.72], "RPBE": [-0.12, -0.45, -0.51, -0.57]}, "agreement": "The functionals agree on the sign at 300 °C, where they differ by up to 0.24 eV, or 36% of its mean size."}}, "decomposition_in_the_gas": {"method": "Single points in Gaussian bases in our DFT code, on PBE0-D3(BJ) structures, for the single steps that a search with the learned potential OrbMol-v2 found likeliest. Saddles have transition-state theory's rates, and bonds that break without one a ceiling, from rejoining at every collision. The rates are for 10 Pa of the vapour in 100 Pa of N2, and are forward ones alone, so less is lost where the products rejoin. Surfaces, chains and routes of several steps aren't counted, and can be far faster. Against 5 measured rates of silanes' and aluminium alkyls' eliminations at high pressure, the rates were off by a mean factor of 18.1 in ωB97M-V, 19.8 in PBE0-D3(BJ) and 86.0 in r²SCAN-D4. As free-energy barriers, in ωB97M-V, 8 differences between them of over 0.2 eV (0.68 on average) were 29% off, and 100% had the right sign. So ωB97M-V missed our pass mark (tenfold, with differences under 50% off and 85% right in sign). No transition metal's rate was checked, nor the slowing at low pressure. These rates aren't in the simulation.", "Co(CH2CHCH2)(CO)3": {"fastest_at_400_°C": "Co(CH2CHCH2)(CO)3 → Co(CH2CHCH2)(CO)2 + CO", "log10 of a ceiling on the calculated channels' forward rate per second at 200, 300 and 400 °C": {"ωB97M-V": [5.6, 6.3, 6.6], "PBE0-D3(BJ)": [4.8, 5.8, 6.3], "r²SCAN-D4": [3.1, 4.9, 5.8], "ωB97M(2)": [0.8, 3.6, 5.1], "CCSD(T)": [4.6, 5.7, 6.3]}}, "SiH3Cl": {"fastest_at_400_°C": "SiH3Cl → SiHCl + H2", "log10 of the calculated channels' forward rate per second at 200, 300 and 400 °C": {"ωB97M-V": [-16.1, -11.2, -7.7], "PBE0-D3(BJ)": [-14.9, -10.2, -6.9], "r²SCAN-D4": [-14.4, -9.8, -6.6], "ωB97M(2)": [-17.2, -12.1, -8.5], "CCSD(T)": [-16.5, -11.5, -8.0]}}}}, "simulated_growth": {"about": "Simulated every 25 °C. Growth is the metal's atoms a nm² in the last cycle, and counts from 0.15. It's unlimited, as in chemical vapour deposition, if it's over 30 or if a dose of the precursor by itself still deposits over a quarter as much after 200 to 1,900 s of it, on the shared steps, which lack any traps or routes that this cycle's add. That deposit may then still be changing, by tenfold or more. What one reactant deposits otherwise is named at about that share, and etching is a net loss of the metal. Such rates assume an endless supply of gas. Self-limited growth needn't be saturated, since the cycle may clear the residues that stop a reactant by itself. A window is where growth is self-limited, the metal's share of the deposit is within 9 at.% of the film's, the precursor doesn't go on depositing with its residues, and no foreign solid is named. One is named only if it's favoured at the end of every dose (in unlimited growth, of the precursor's), among the elements and the incomplete set of compounds, nearly all binary, that were calculated. The face also has to hold over one atom a nm² of each of its foreign elements, even if only in whole ligands, so a solid may be favoured within a window too. Of several, the one that gains most for each of its atoms is named, though another may be more stable. Wherever growth passed those tests as self-limited, up to five cycles were also run with the precursor's dose 100 times as long, and likewise with that of any co-reactant with Al or Zn. The precursor's part of a deposit is its metal, and that co-reactant's is all the rest. Unless that part was then under 4.5 atoms a nm², or under 7.5 times the usual growth, whole runs followed with the dose 10 and 100 times as long, and one that swings gives its mean. A rise from one length to the next is steep if each usual dose's length adds over 0.15 atoms a nm², and over a quarter of the usual growth. Growth doesn't count as self-limited where that part passes 45 atoms a nm² (80 for the precursor on a metal, with a co-reactant of Si or B, or with one of Al or Zn where the precursor alone deposits under 0.15) with or after a steep rise, even if it then levels off. Where the hundredfold dose gave under 45, but over 13.5 and over 22.5 times the usual growth, a dose 1,000 times as long was run too, which counts only if its own rise is steep. All those runs start from the clean face, which a longer dose can poison sooner, so a rise can be missed. All four functionals put every checked deposition from a halide, a carbonyl or RuO4 too far uphill, by about half of its enthalpy's mean size, so a lack of growth, or etching, may be false even where they agree.", "doubt": "Any metal from the precursor by itself grows at this compound face's rates, though it would soon cover the face, so such growth may be false. At 250 °C in rev-vdW-DF2 the deposit rises in step with the precursor's dose, though the precursor alone deposits almost nothing. That run has only the shared steps, and may crowd the precursor's own O, N or Si differently, so either result may be false. The precursor's carbon has no sink in the model's main runs, so any that stays shuts the face, and limits the growth by assumption. A lack of deposition by the precursor alone, or a window's upper end, is therefore no sign that it's stable. In the other limit, if its carbon can also become graphite with no barrier, which may be too easy, the precursor alone first goes on depositing at 200 °C in rev-vdW-DF2. Only bare C atoms and chains become graphite, so any other fragments can jam the face, and delay that by over 100 K. Growth counts as self-limited at 375 to 650 °C in RPBE, though it's unlimited at a lower temperature. Only thresholds tell the two apart, so it may still rise in step with the dose.", "rev-vdW-DF2": {"outcomes": {"50 to 150 °C": "no growth of CoSi, with solid C favoured", "175 °C": "unlimited growth, with solid C favoured", "200 to 225 °C": "no growth of CoSi, with solid SiC favoured", "250 °C": "growth, off the film's composition, with solid C favoured; the deposit rises steeply with a longer dose of Co(CH2CHCH2)(CO)3, to several layers", "275 to 425 °C": "unlimited growth, off the film's composition, with solid C favoured", "450 °C": "unlimited growth, off the film's composition, with solid C favoured; the precursor by itself deposits more if its residues can form Co3C (which is unstable to its elements at 300 °C, and so stands for an impure film)", "475 to 650 °C": "unlimited growth, off the film's composition, with solid C favoured; a dose converts or removes nearly all of the main solid within reach, so the amounts may depend on that assumed depth; the precursor by itself deposits more if its residues can form Co3C (which is unstable to its elements at 300 °C, and so stands for an impure film)"}, "°C": [100, 150, 200, 250, 300, 350], "Co in a cycle": [0.0089, 0.034, 0.12, 0.41, 3.0, 4.6, 5.5], "Si in a cycle": [0, 0.042, 0.83, 6.0, 9.2, 11], "Co from the precursor alone, with no sink for its carbon": [0.006, 0.012, 0.12, 0.075, 1.3, 2.5, 3.5], "Co from the precursor alone, if its residues can form solids, and its carbon graphite, with no barrier": [0.006, 0.014, 0.8, 12, 79, 520, 2600], "atoms a nm² in a cycle with longer doses of Co(CH2CHCH2)(CO)3": {"250 °C": {"times as long": [1, 10, 100], "Co": [0.41, 5.6, 65], "Si": [0.83, 11, 130]}}, "earlier_cycles_that_did_grow_where_the_last_doesn't,_if_ten_or_more": {"125 °C": 19, "200 °C": 32}, "C left in broken ligands by its first dose": [0.48, 4.7, 12, 12, 13, 14, 14], "at_150_°C_where_the_cycles_give_no_growth": {"left_on_each_nm2": {"SiCl*": 10, "CH2CHC*": 2.0, "Co(CH2CHCH)*": 1.6, "C2*": 0.5}, "most_limiting_step": "Co(CH2CHCH2)* → Co* + CH2CHCH2*, in the dose and purge of SiH3Cl. Its barrier on the bare face is 1.18 eV. Made ten times faster both ways, it raises the growth a few cycles later from 0.034 to 0.16, the most of 25 tried that pile up no residue. Over the last 20 of 200 more cycles the mean growth is 0.07 with that haste, and 0.035 without. It makes a bare adatom, which real growth may not need."}}, "r²SCAN+rVV10": {"°C": [100, 150, 200, 250, 300, 350], "Co in a cycle": [0.0086, 0, 0.0083, 0.019, 0.28], "Si in a cycle": [0, 0, 0.017, 0.038, 0.57], "Co from the precursor alone, with no sink for its carbon": [0.0065, 0, 0, 0.024, 0.19], "Co from the precursor alone, if its residues can form solids, and its carbon graphite, with no barrier": [0.0065, 0], "still_changing_in_the_last_cycle": "125 °C", "earlier_cycles_that_did_grow_where_the_last_doesn't,_if_ten_or_more": {"125 °C": 17, "150 °C": 14}, "C left in broken ligands by its first dose": [0.53, 2.6, 13, 13, 13, 14], "at_350_°C_where_the_cycles_give_no_growth": {"left_on_each_nm2": {"Si*": 16, "C2*": 6.8, "SiCl*": 0.18}, "most_limiting_step": "C2H2* → C2H2(g), in the dose and purge of Co(CH2CHCH2)(CO)3. Its barrier on the bare face is 2.26 eV. Made ten times faster both ways, it raises the growth a few cycles later from 0.11 to 3.1, the most of 23 tried that pile up no residue. Over the last 20 of 200 more cycles the mean growth is 3.1 with that haste, and 0.11 without."}}, "optB88-vdW": {"outcomes": {"50 to 175 °C": "no growth of CoSi, with solid C favoured", "200 °C": "unlimited growth, off the film's composition, with solid SiC favoured", "225 to 550 °C": "unlimited growth, off the film's composition, with solid C favoured", "575 to 650 °C": "unlimited growth, off the film's composition, with solid C favoured; the precursor by itself deposits more if its residues can form Co3C (which is unstable to its elements at 300 °C, and so stands for an impure film)"}, "°C": [100, 150, 200, 250, 300, 350], "Co in a cycle": [0, 0.022, 0.85, 3.6, 27, 180, 740], "Si in a cycle": [0, 0, 1.7, 7.2, 54, 360, 1500], "Co from the precursor alone, with no sink for its carbon": [0.0053, 0.26, 3.1, 27, 180, 740], "Co from the precursor alone, if its residues can form solids, and its carbon graphite, with no barrier": [0.0053, 0.03, 0.32, 5.9, 38, 290, 1700], "earlier_cycles_that_did_grow_where_the_last_doesn't,_if_ten_or_more": {"175 °C": 20}, "C left in broken ligands by its first dose": [0.71, 8.1, 11, 10, 10, 10, 10], "at_175_°C_where_the_cycles_give_no_growth": {"left_on_each_nm2": {"SiCl*": 10, "CH2CHC*": 3.4, "Co(CH2CHCH)*": 0.57}, "most_limiting_step": "CH2CHC* → CHC* + CH2*, in the dose and purge of SiH3Cl. Its barrier on the bare face is 1.53 eV. Made ten times faster both ways, it raises the growth a few cycles later from 0.14 to 0.5, the most of 17 tried that pile up no residue. Over the last 20 of 200 more cycles the mean growth is 0.52 with that haste, and 0.14 without."}}, "RPBE": {"outcomes": {"50 to 75 °C": "no growth of CoSi, with solid C favoured", "100 to 125 °C": "no growth of CoSi, with solid SiC favoured", "150 °C": "no growth of CoSi, with solid C favoured", "175 to 200 °C": "no growth of CoSi, with solid SiC favoured", "225 to 250 °C": "unlimited growth, off the film's composition, with solid C favoured", "275 to 325 °C": "unlimited growth, off the film's composition", "350 °C": "unlimited growth, off the film's composition; the precursor by itself deposits more if its residues can form Co3C (which is unstable to its elements at 300 °C, and so stands for an impure film)", "375 to 575 °C": "self-limited growth, off the film's composition", "600 to 650 °C": "self-limited growth, off the film's composition, with solid C favoured"}, "°C": [100, 150, 200, 250, 300, 350], "Co in a cycle": [0.006, 0.012, 0.1, 0.3, 0.32, 0.3, 0.27], "Si in a cycle": [0.012, 0.024, 0.21, 0.6, 0.63, 0.59, 0.54], "Co from the precursor alone, with no sink for its carbon": [0.0075, 0.012, 0.018, 0.13, 0.12, 0.041], "the same if its residues can form solids": [0.0075, 0.012, 0.018, 0.13, 0.18, 0.073], "Co from the precursor alone, if its residues can form solids, and its carbon graphite, with no barrier": [0.0076, 0.01, 0.021, 0.29, 0.34, 0.33, 0.3], "atoms a nm² in a cycle with longer doses of Co(CH2CHCH2)(CO)3": {"375 °C": {"times as long": [1, 10, 100], "Co": [0.28, 2.3, 6.8], "Si": [0.57, 4.6, 14]}, "400 °C": {"times as long": [1, 10, 100], "Co": [0.27, 2.0, 5.7], "Si": [0.54, 3.9, 12]}}, "still_changing_in_the_last_cycle": "75 °C", "C left in broken ligands by its first dose": [0.94, 1.0, 0.86, 0.8, 0.56, 0.51, 0.53], "at_200_°C_where_the_cycles_give_no_growth": {"left_on_each_nm2": {"Si*": 15, "CH2CHC*": 0.52, "CO*": 0.45, "C2*": 0.09}, "most_limiting_step": "CH2CHC* → CHC* + CH2*, in the dose and purge of SiH3Cl. Its barrier on the bare face is 1.53 eV. Made ten times faster both ways, it raises the growth a few cycles later from 0.1 to 0.19, the most of 33 tried that pile up no residue. Over the last 20 of 200 more cycles the mean growth is 0.19 with that haste, and 0.1 without."}}, "rev-vdW-DF2, if every adsorbate crowds every other": {"50 °C": "no growth of CoSi", "75 °C": "no growth of CoSi, with solid C favoured", "100 to 575 °C": "no growth of CoSi", "600 to 650 °C": "no growth of CoSi; the precursor by itself deposits more if its residues can form Co3C (which is unstable to its elements at 300 °C, and so stands for an impure film)"}, "rev-vdW-DF2, if a metal atom can join or leave the film with one halogen, as at a kink": {"50 to 150 °C": "no growth of CoSi, with solid C favoured", "175 °C": "unlimited growth, with solid C favoured", "200 to 225 °C": "no growth of CoSi, with solid SiC favoured", "250 °C": "growth, off the film's composition, with solid C favoured; the deposit rises steeply with a longer dose of Co(CH2CHCH2)(CO)3, to several layers", "275 to 425 °C": "unlimited growth, off the film's composition, with solid C favoured", "450 °C": "unlimited growth, off the film's composition, with solid C favoured; the precursor by itself deposits more if its residues can form Co3C (which is unstable to its elements at 300 °C, and so stands for an impure film)", "475 to 650 °C": "unlimited growth, off the film's composition, with solid C favoured; a dose converts or removes nearly all of the main solid within reach, so the amounts may depend on that assumed depth; the precursor by itself deposits more if its residues can form Co3C (which is unstable to its elements at 300 °C, and so stands for an impure film)"}}, "one_simulated_cycle": {"about": "Cycle 64 of rev-vdW-DF2's simulation at 250 °C, on each nm². Only the largest amounts are given.", "doses": [{"dose": "Co(CH2CHCH2)(CO)3", "gases_given_off_less_taken_up": {"CO(g)": 1.2, "SiCl2(g)": 0.57, "H2(g)": 0.48, "Co(CH2CHCH2)(CO)3(g)": -0.41, "C2H2(g)": 0.4, "C2H4(g)": 0.018, "HCl(g)": 0.01}, "left_after_its_purge": {"Si*": 14, "C2*": 6.6}, "change_in_solids": {"CoSi2(s)": 0.4}}, {"dose": "SiH3Cl", "gases_given_off_less_taken_up": {"H2(g)": 1.9, "SiH3Cl(g)": -1.4, "HCl(g)": 0.23, "C2H2(g)": 0.19, "SiCl2(g)": 0.01}, "left_after_its_purge": {"Si*": 14, "C2*": 6.5, "SiCl*": 1.2}, "change_in_solids": {}}]}, "simulated_window_up_to_400_°C": {"rev-vdW-DF2": "none", "r²SCAN+rVV10": "none", "optB88-vdW": "none", "RPBE": "none", "agreement": "No functional has one.", "rev-vdW-DF2, if every adsorbate crowds every other": "none", "rev-vdW-DF2, if a metal atom can join or leave the film with one halogen, as at a kink": "none", "self-limited growth, without the window's other conditions": {"rev-vdW-DF2": "none", "r²SCAN+rVV10": "none", "optB88-vdW": "none", "RPBE": "375 to 400 °C"}}}